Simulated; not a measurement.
{"formula": "C16H18BrNO2", "space_group": "P2_1", "property": "refractive index and optical absorption", "method": {"name": "r²SCAN+rVV10 by independent particles, moved to HSE06's gap, without excitons, local fields, phonons or spin–orbit coupling", "program": "dft", "known_error": "In our tests on three crystals of molecules or rare-gas atoms the refractive index was 6 to 9% too high, partly because their relaxed cells are denser than the measured ones."}, "notes": ["Local fields, which are strong in a molecule or a molecular ion, would lower the index most along its bonds, and can halve the birefringence, though they hardly changed a carbonate's.", "The onsets rest on HSE06's gap, which is too narrow in such crystals, and leave out excitons, which lower a real edge and so take back much of that error, or reverse it. In our two tests, that gap lay 0.3 and 0.4 eV above the measured edge of absorption.", "Coordinates of k are in the reciprocal axes of the conventional cell.", "The remaining notes are on the crystal's structure and ground state.", "In a crystal of molecules, the gap in r²SCAN+rVV10 was typically 35 to 45% narrower than by G₀W₀ in our tests."], "structure": {"cell": {"a": 8.898, "b": 5.964, "c": 13.628, "beta": 99.42}, "sites": [["C", "2a", 0.0066, 0, 0.2178], ["C", "2a", 0.046, 0.8568, 0.2981], ["C", "2a", 0.0875, 0.1981, 0.2121], ["C", "2a", 0.0925, 0.8266, 0.5412], ["C", "2a", 0.1646, 0.9114, 0.3746], ["C", "2a", 0.1902, 0.7602, 0.4641], ["C", "2a", 0.2082, 0.252, 0.2868], ["C", "2a", 0.2284, 0.5761, 0.0468], ["C", "2a", 0.2455, 0.1097, 0.3683], ["C", "2a", 0.2938, 0.3748, 0.0242], ["C", "2a", 0.3101, 0.7236, 0.1144], ["C", "2a", 0.4207, 0.252, 0.6597], ["C", "2a", 0.4418, 0.3227, 0.0686], ["C", "2a", 0.4545, 0.336, 0.7673], ["C", "2a", 0.4589, 0.6764, 0.1602], ["C", "2a", 0.4787, 0.9742, 0.8652], ["H", "2a", 0.027, 0.3297, 0.4935], ["H", "2a", 0.0175, 0.2025, 0.6976], ["H", "2a", 0.0575, 0.3103, 0.1495], ["H", "2a", 0.0876, 0.4572, 0.8402], ["H", "2a", 0.1062, 0.7063, 0.6024], ["H", "2a", 0.1253, 0.9935, 0.5702], ["H", "2a", 0.1133, 0.6186, 0.0121], ["H", "2a", 0.1627, 0.5888, 0.4392], ["H", "2a", 0.2314, 0.2562, 0.9725], ["H", "2a", 0.2737, 0.4041, 0.2825], ["H", "2a", 0.2587, 0.8798, 0.1327], ["H", "2a", 0.3347, 0.159, 0.4286], ["H", "2a", 0.3457, 0.383, 0.7889], ["H", "2a", 0.3576, 0.6188, 0.5643], ["H", "2a", 0.3928, 0.8962, 0.5511], ["H", "2a", 0.4208, 0.7044, 0.4617], ["H", "2a", 0.4949, 0.1674, 0.0514], ["H", "2a", 0.4806, 0.9917, 0.2345], ["O", "2a", 0.3231, 0.3574, 0.6006], ["O", "2a", 0.4968, 0.0877, 0.635], ["N", "2a", 0.3524, 0.7506, 0.5134], ["Br", "2a", 0.274, 0.9007, 0.8093]], "relaxed_in": "r²SCAN+rVV10", "starting_structure": "a measured one from the Crystallography Open Database"}, "values": {"refractive_index_at_long_wavelengths": 1.74, "electronic_permittivity": 3.02, "refractive_index_at_589_nm": 1.77, "refractive_index_at_589_nm_by_polarisation": {"at 32° from c": 1.64, "along b": 1.79, "at 42° from a": 1.89}, "birefringence_at_long_wavelengths": 0.229, "birefringence_at_589_nm": 0.253, "abbe_number": 28, "onset_of_direct_absorption_at_1_per_μm_eV": 5.14, "onset_above_band_gap_eV": 0.01, "onset_of_direct_absorption_at_10_per_μm_eV": 5.29, "direct_absorption_at_589_nm_per_μm": 0, "efficiency_of_an_ideal_solar_cell_0.5_μm_thick_by_direct_absorption_percent": 0.0}, "ground_state": {"method": "r²SCAN+rVV10", "program": "dft", "energy_above_hull_meV_per_atom": 166, "magnetic_order": "none"}, "notes_on_the_results": {"notes": ["Every transition is moved up by 0.87 eV, which makes the least direct gap 5.14 eV, as in HSE06. That is also its band gap, to within 0.02 eV.", "The transition across r²SCAN+rVV10's least direct gap, at a point near k = (0.09, 0, −0.41), is weak: its Kane energy 2|p|²/m is 0.20 eV, as a mean over polarisations. The first transition at that point whose mean Kane energy is 1 eV or more lies 0.42 eV higher.", "Some polarisation reaches 1 per μm at 5.14 eV, and at 5.25 eV all of them do, a spread of 0.11 eV. The first polarisation lies along b and the last at 4° from a, 90° apart.", "Up to 12 eV, the mean ε₂, smoothed by 0.1 eV, has peaks of 6.5 at 6.0 eV and 1.6 at 7.7 eV."]}, "run_times": {"this_property": ["HSE06 single point with band energies (76 atoms, 8 k-points, bands at 5 k-points): 42 s on 32 vCPUs (Intel Xeon).", "r²SCAN+rVV10 single point with independent-particle optics (76 atoms, 24 k-points, 12-point k-mesh for the optics, 283 bands, k·p interpolation between the k-points): 1.8 min on 16 vCPUs (Intel Xeon).", "r²SCAN+rVV10 single point with independent-particle optics (76 atoms, 24 k-points, 1 k-point for the optics, 113 empty bands): 80 s on 16 vCPUs (Intel Xeon).", "Together these used 73 vCPU-minutes."]}}